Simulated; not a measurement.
{"material": "amorphous SiO₂/largely crystalline HfO₂ with an oxide layer of 75% Al and 25% Ba", "family": "dipole layers between amorphous silica and largely crystalline hafnia", "design": {"dopant": "Ba", "codopant": "Al", "share": 75}, "added_cations_1e14_per_cm2": {"Al": 5.44, "Ba": 1.81}, "method": "Learned potentials made this structure. NEP89 quenched the two films, and PET-MAD relaxed them, and then, with every mass set to 25 u, melted the middle of the stack at 5000 K, held it at 3200 K for 4.5 ps, cooled it to 1400 K in 9 ps and then to 100 K, and relaxed it. r²SCAN at 500 eV (PAW, Γ point, dipole correction) then relaxed it for up to 12 steps, towards 0.12 eV/Å. Atoms tagged 0 stayed where the potentials put them, and those tagged 2 moved as one body. The undoped stacks' and crystalline oxides' values were calculated beforehand in the DFT code, with the same PAW files. A threshold shift is the vacuum step of a blank, which is the same stack with a layer of HfO₂, less this stack's.", "check_against_measurements": "This method missed its check: for six elements, differences between mean shifts were 0.32 V off, where 0.25 was allowed and predicting no change gives 0.44. That supports a large change's direction, and not its size. The other quantities are unchecked. Measured with Al alone, in other stacks: +40 mV for each 10¹⁴/cm² (Suarez-Segovia et al., IEEE Electron Device Letters), and +0.12 V for 0.56 nm of its oxide (Zheng et al., IEEE Transactions on Electron Devices, 2022). No measured shift was compared for Ba.", "limits": "There is no silicon channel, gate metal or fixed charge, and the layer was put at the interface by hand. The potentials have no explicit long-range electrostatics. PET-MAD's energies favour large dipoles more than r²SCAN's do, so it probably exaggerates differences between layers. The slab's free faces can set its gap. The melt's height is fixed by an assumed volume for each oxide, which the added thickness mostly repeats.", "note": "This is one small glass. Its step scatters from glass to glass by 0.6 to 1.2 V, depending on the layer, so only the mean of many is a prediction. A state's shares are as the DFT code divides it among the atoms, and another division would give other shares.", "zero_of_the_shifts": "The blank only adds HfO₂ to HfO₂, which should shift nothing, yet its vacuum step lies 0.26 ± 0.05 V from that of the stack with no layer, for an unknown cause. So the zero of these shifts is unsure by about that much, and those from the blank were mostly more negative than the measured ones.", "threshold_shift_of_all_cells_V": {"mean": -0.43, "standard_error": 0.08, "cells": 127, "mean_from_the_stack_with_no_layer": -0.165}, "r2SCAN": {"vacuum_step_hafnia_less_silica_eV": -1.434, "slab_gap_eV": 4.291, "highest_filled_state_shares": {"O": 0.95, "Si": 0.0, "Hf": 0.05, "Al": 0.0, "Ba": 0.0}, "lowest_empty_state_shares": {"O": 0.38, "Si": 0.0, "Hf": 0.55, "Al": 0.0, "Ba": 0.06}, "threshold_shift_V": -0.066, "largest_force_left_eV_per_angstrom": 0.082, "dopants": {"Al": {"effective_coordination_number": 4.19, "oxygen_bond_angstrom": 1.782, "share_of_its_oxygens_on_Si": 0.45, "share_of_its_oxygens_on_Hf": 0.64}, "Ba": {"effective_coordination_number": 6.85, "oxygen_bond_angstrom": 2.805, "share_of_its_oxygens_on_Si": 0.4, "share_of_its_oxygens_on_Hf": 0.67}}, "Si_O_Si_bridges": 43, "oxygens_on_one_Si": 10, "O_O_bonds": 0}, "structure_from_the_learned_potentials": {"cell_angstrom": [10.5, 10.5, 29.0], "elements": "O Si O O O O Si O O O Si O O O Si O O Si O Si O Si O O O Si O Si Si O Si Si O O O O Si O O O O O Si O O O O O Si Si Si Si O O O O O O O O Si O O Si Si Si O O Si O Si O O Hf O Hf Hf Hf Hf O Hf O Hf Hf O O Hf O Hf O Hf O Hf O O Hf O O O Hf O Hf O O O O O O O O O O Hf O O O O O O O O O O O Hf Hf Hf O Hf O O Hf O O O O Hf O Hf O Hf O O O Al O O O O O Al O O Ba Al Al Al O Al Ba O O O", "tags": "0101000010011010010001010111010000100011110111101101010110111110100100111122112212211212121122221111122122211221212221111222122111121211122221211111111111111111111", "positions_angstrom": [[2.121, 7.28, 5.458], [6.23, 8.937, 10.186], [10.264, 1.556, 8.193], [3.591, 5.409, 13.386], [2.691, 8.242, 7.947], [8.355, 8.876, 7.012], [4.831, 10.38, 6.342], [0.05, 10.174, 6.232], [6.972, 0.351, 13.177], [6.27, 8.581, 8.58], [0.687, 0.964, 6.969], [2.962, 9.134, 11.528], [1.416, 2.713, 10.194], [10.127, 7.461, 5.829], [2.22, 8.698, 12.905], [0.096, 8.623, 8.245], [5.405, 4.219, 6.608], [5.833, 6.091, 10.277], [1.073, 3.748, 7.798], [0.381, 2.865, 8.952], [3.674, 9.359, 5.763], [8.941, 2.99, 11.13], [3.021, 3.514, 5.935], [9.429, 10.321, 12.763], [0.8, 4.905, 5.474], [4.903, 4.624, 12.922], [7.967, 6.457, 13.083], [3.999, 1.99, 13.658], [0.868, 6.426, 6.042], [6.006, 4.593, 14.121], [1.425, 3.586, 6.222], [3.498, 0.993, 8.564], [4.831, 1.484, 5.868], [4.603, 10.494, 7.934], [7.638, 9.415, 10.923], [6.742, 6.724, 6.851], [9.913, 8.779, 6.783], [4.023, 2.496, 8.166], [3.213, 0.85, 10.132], [1.544, 4.957, 11.521], [0.159, 1.445, 14.644], [8.049, 4.156, 11.82], [6.857, 8.356, 7.094], [5.443, 7.61, 10.706], [1.247, 7.414, 12.61], [9.511, 3.441, 9.676], [7.463, 6.165, 10.337], [1.055, 6.288, 7.66], [0.892, 6.428, 11.383], [8.309, 5.79, 11.667], [1.317, 7.613, 8.55], [10.467, 10.432, 14.004], [0.813, 2.128, 5.82], [1.392, 9.99, 13.406], [2.126, 0.716, 7.712], [3.925, 0.638, 12.785], [5.362, 5.139, 11.463], [6.137, 9.443, 6.098], [8.229, 1.545, 11.18], [1.443, 7.179, 10.072], [3.858, 10.454, 11.314], [10.22, 3.025, 12.154], [2.041, 2.75, 12.914], [5.452, 5.758, 7.221], [8.023, 0.119, 11.992], [3.242, 7.932, 6.43], [4.287, 6.706, 6.614], [5.305, 10.159, 10.685], [4.372, 2.923, 6.623], [5.309, 5.519, 8.828], [1.255, 3.379, 11.671], [9.818, 6.171, 11.279], [4.371, 4.344, 16.501], [6.196, 3.149, 19.312], [2.505, 3.195, 21.521], [4.256, 4.609, 22.007], [3.534, 6.089, 17.576], [9.635, 3.272, 19.388], [4.255, 9.856, 22.02], [6.01, 5.721, 21.726], [5.706, 7.982, 19.487], [9.504, 3.192, 21.525], [0.755, 4.607, 22.007], [2.601, 8.291, 19.426], [2.289, 6.282, 15.886], [2.505, 0.469, 21.724], [7.799, 5.738, 18.111], [4.254, 8.483, 23.492], [9.29, 8.502, 19.409], [7.752, 3.234, 23.48], [4.437, 2.383, 16.647], [3.76, 8.276, 17.52], [9.506, 1.941, 23.109], [2.505, 8.443, 21.537], [4.252, 3.237, 23.478], [0.756, 9.855, 22.02], [9.879, 6.859, 15.384], [0.724, 4.41, 19.993], [7.863, 9.819, 19.917], [0.525, 5.69, 16.723], [4.302, 3.872, 19.654], [7.757, 4.607, 22.01], [0.755, 6.041, 23.538], [7.661, 7.182, 19.613], [4.256, 0.798, 23.537], [6.003, 3.197, 21.523], [6.003, 8.444, 21.537], [0.596, 2.034, 18.961], [7.757, 4.488, 19.85], [0.756, 0.797, 23.539], [0.758, 3.236, 23.478], [7.589, 5.559, 15.902], [2.506, 7.188, 23.116], [5.322, 1.953, 14.75], [7.761, 6.041, 23.54], [9.505, 0.464, 21.729], [6.008, 0.47, 21.726], [2.133, 4.592, 17.842], [7.567, 0.966, 16.052], [4.245, 9.457, 19.93], [0.757, 9.292, 19.736], [9.507, 5.719, 21.722], [9.504, 8.441, 21.535], [4.256, 6.042, 23.536], [7.466, 0.406, 18.007], [7.754, 9.855, 22.022], [6.006, 1.945, 23.107], [6.298, 9.25, 17.987], [2.307, 3.252, 19.272], [5.673, 1.585, 18.087], [0.539, 4.078, 15.379], [2.506, 1.946, 23.106], [2.981, 1.924, 17.836], [2.504, 5.721, 21.722], [3.988, 6.786, 19.621], [9.174, 9.697, 17.687], [5.485, 8.395, 16.359], [7.756, 0.796, 23.542], [9.507, 7.187, 23.116], [0.756, 8.482, 23.492], [6.007, 7.19, 23.118], [9.394, 7.181, 17.757], [7.751, 8.481, 23.494], [6.593, 4.057, 17.572], [5.852, 5.125, 15.817], [2.976, 2.116, 15.025], [9.525, 4.517, 17.772], [10.15, 9.526, 15.288], [8.021, 1.975, 19.152], [4.524, 3.086, 12.617], [8.219, 6.747, 14.752], [4.862, 6.633, 15.53], [5.856, 6.586, 17.844], [8.488, 3.224, 14.784], [6.407, 0.516, 14.788], [3.347, 6.617, 14.551], [9.241, 8.426, 16.324], [1.616, 7.0, 18.231], [1.348, 2.774, 14.552], [1.156, 0.263, 17.199], [7.576, 8.199, 15.607], [3.238, 8.247, 14.038], [5.171, 10.003, 15.42]]}, "structure_after_r2SCAN": {"cell_angstrom": [10.5, 10.5, 29.0], "elements": "O Si O O O O Si O O O Si O O O Si O O Si O Si O Si O O O Si O Si Si O Si Si O O O O Si O O O O O Si O O O O O Si Si Si Si O O O O O O O O Si O O Si Si Si O O Si O Si O O Hf O Hf Hf Hf Hf O Hf O Hf Hf O O Hf O Hf O Hf O Hf O O Hf O O O Hf O Hf O O O O O O O O O O Hf O O O O O O O O O O O Hf Hf Hf O Hf O O Hf O O O O Hf O Hf O Hf O O O Al O O O O O Al O O Ba Al Al Al O Al Ba O O O", "tags": "0101000010011010010001010111010000100011110111101101010110111110100100111122112212211212121122221111122122211221212221111222122111121211122221211111111111111111111", "positions_angstrom": [[2.121, 7.28, 5.458], [6.323, 8.847, 10.179], [10.264, 1.556, 8.193], [3.625, 5.091, 13.204], [2.691, 8.242, 7.947], [8.355, 8.876, 7.012], [4.831, 10.38, 6.342], [0.05, 10.174, 6.232], [7.201, 0.11, 13.133], [6.27, 8.581, 8.58], [0.687, 0.964, 6.969], [3.044, 8.956, 11.443], [1.447, 2.573, 10.125], [10.127, 7.461, 5.829], [2.419, 8.477, 12.86], [0.096, 8.623, 8.245], [5.405, 4.219, 6.608], [5.939, 5.983, 10.25], [1.073, 3.748, 7.798], [0.381, 2.865, 8.952], [3.674, 9.359, 5.763], [9.004, 2.895, 11.133], [3.021, 3.514, 5.935], [9.669, 10.16, 12.512], [0.8, 4.905, 5.474], [4.984, 4.363, 12.786], [7.789, 6.393, 12.92], [4.132, 1.772, 13.542], [0.868, 6.426, 6.042], [6.039, 4.316, 14.013], [1.425, 3.586, 6.222], [3.498, 0.993, 8.564], [4.831, 1.484, 5.868], [4.603, 10.494, 7.934], [7.769, 9.311, 10.811], [6.742, 6.724, 6.851], [9.913, 8.779, 6.783], [4.023, 2.496, 8.166], [3.258, 0.754, 10.128], [1.575, 4.812, 11.369], [0.277, 1.153, 14.543], [8.12, 4.042, 11.848], [6.857, 8.356, 7.094], [5.628, 7.497, 10.753], [1.484, 7.151, 12.621], [9.543, 3.445, 9.7], [7.571, 5.967, 10.215], [1.055, 6.288, 7.66], [0.951, 6.295, 11.357], [8.34, 5.666, 11.612], [1.317, 7.613, 8.55], [10.564, 10.166, 13.865], [0.813, 2.128, 5.82], [1.55, 9.684, 13.47], [2.126, 0.716, 7.712], [3.991, 0.391, 12.744], [5.473, 4.966, 11.377], [6.137, 9.443, 6.098], [8.305, 1.444, 11.137], [1.395, 7.151, 10.07], [3.918, 10.298, 11.245], [10.299, 2.882, 12.127], [2.136, 2.577, 12.794], [5.452, 5.758, 7.221], [8.195, -0.025, 11.888], [3.242, 7.932, 6.43], [4.287, 6.706, 6.614], [5.389, 10.052, 10.673], [4.372, 2.923, 6.623], [5.309, 5.519, 8.828], [1.32, 3.238, 11.6], [9.868, 6.094, 11.394], [4.292, 3.998, 16.321], [6.17, 2.712, 19.121], [2.464, 2.715, 21.297], [4.215, 4.129, 21.783], [3.488, 5.732, 17.31], [9.608, 2.842, 19.148], [4.214, 9.377, 21.796], [5.969, 5.241, 21.502], [5.67, 7.527, 19.261], [9.463, 2.712, 21.301], [0.714, 4.127, 21.783], [2.555, 7.876, 19.21], [2.221, 6.009, 15.637], [2.464, -0.011, 21.5], [7.767, 5.332, 17.904], [4.213, 8.003, 23.268], [9.275, 8.069, 19.19], [7.711, 2.754, 23.256], [4.529, 2.048, 16.494], [3.69, 7.935, 17.296], [9.465, 1.461, 22.885], [2.464, 7.963, 21.313], [4.211, 2.757, 23.254], [0.716, 9.375, 21.796], [9.794, 6.564, 15.164], [0.668, 3.983, 19.767], [7.825, 9.361, 19.705], [0.481, 5.389, 16.53], [4.274, 3.446, 19.452], [7.716, 4.127, 21.786], [0.714, 5.561, 23.314], [7.626, 6.75, 19.397], [4.215, 0.318, 23.313], [5.962, 2.717, 21.299], [5.962, 7.965, 21.313], [0.572, 1.643, 18.657], [7.711, 4.054, 19.61], [0.715, 0.317, 23.315], [0.717, 2.756, 23.254], [7.556, 5.256, 15.768], [2.465, 6.708, 22.892], [5.463, 1.723, 14.601], [7.72, 5.561, 23.316], [9.464, -0.016, 21.505], [5.967, -0.01, 21.502], [2.078, 4.264, 17.636], [7.619, 0.636, 15.969], [4.216, 9.01, 19.713], [0.715, 8.882, 19.558], [9.466, 5.239, 21.498], [9.463, 7.961, 21.311], [4.215, 5.562, 23.312], [7.421, -0.031, 17.866], [7.713, 9.375, 21.798], [5.965, 1.465, 22.883], [6.246, 8.801, 17.782], [2.28, 2.879, 19.01], [5.634, 1.121, 17.992], [0.566, 3.786, 15.21], [2.466, 1.466, 22.882], [2.988, 1.588, 17.585], [2.463, 5.242, 21.498], [3.911, 6.36, 19.361], [9.163, 9.287, 17.504], [5.376, 8.107, 16.114], [7.715, 0.316, 23.318], [9.466, 6.708, 22.892], [0.715, 8.003, 23.268], [5.966, 6.71, 22.894], [9.346, 6.76, 17.546], [7.71, 8.001, 23.27], [6.511, 3.558, 17.278], [5.821, 4.77, 15.727], [3.088, 1.87, 14.867], [9.464, 4.094, 17.524], [10.053, 9.246, 15.069], [7.996, 1.542, 18.983], [4.648, 2.817, 12.439], [8.107, 6.454, 14.594], [4.801, 6.264, 15.402], [5.798, 6.117, 17.648], [8.545, 2.894, 14.823], [6.485, 0.239, 14.681], [3.337, 6.305, 14.343], [9.189, 8.102, 16.1], [1.522, 6.663, 17.986], [1.438, 2.503, 14.422], [1.225, -0.18, 16.99], [7.484, 7.905, 15.449], [3.504, 7.981, 13.926], [5.175, 9.841, 15.357]]}, "run_times": ["melt and quench of 2 cells with the learned potential PET-MAD, 64 runs (163 atoms): 2,420 to 5,878 s each on 4 vCPUs (AMD EPYC, Intel Xeon).", "r²SCAN relaxation, 127 runs (163 atoms): 106 to 1,000 s each on 16 vCPUs (AMD EPYC, Intel Xeon).", "HSE06 single point, 4 runs (163 atoms): 404 to 1,352 s each on 16 vCPUs (AMD EPYC, Intel Xeon)."]}